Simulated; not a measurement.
{"formula": "Li2Sr6Cr2ON8", "space_group": "P-1", "property": "elastic stiffness", "method": {"name": "r²SCAN, from the stresses under strains of about 1% with the atoms relaxed, at 0 K", "program": "dft", "known_error": "In our tests of r²SCAN on semiconductors and insulators without moments, the bulk modulus was typically 6% from the measured one (167 crystals), and the shear modulus 4%, mostly too high (57)."}, "notes": ["The constants are the independent ones, in Voigt's notation, with x along a and y in the plane of a and b.", "The first three moduli are a polycrystal's, as Hill's means of Reuss's and Voigt's bounds, and they give the sound speeds and the Debye temperature. The hydrostatic bulk modulus is a single crystal's, in the limit of zero pressure. The minimum conductivity is Cahill's estimate of what vibrations alone would carry in the same solid fully disordered, at high temperature, and isn't the crystal's.", "An elastically stable crystal can still have unstable vibrations.", "The remaining notes are on the crystal's structure and ground state.", "The gap in r²SCAN is typically 20 to 30% too narrow, by our tests."], "values": {"bulk_modulus_GPa": 82.3, "shear_modulus_GPa": 46.4, "young_modulus_GPa": 117, "poisson_ratio": 0.26, "elastically_stable": true, "elastic_constants_GPa": {"C11": 137, "C12": 51.9, "C13": 50.9, "C22": 184, "C23": 70.7, "C33": 99.1, "C44": 58.1, "C55": 48.4, "C66": 55.4, "C14": 0.8, "C15": 4.4, "C16": -1.9, "C24": 3.3, "C25": -1.2, "C26": -2.8, "C34": 2.4, "C35": -4.6, "C36": 2.4, "C45": -0.7, "C46": -0.8, "C56": 1.8}, "density_g_per_cm3": 4.48, "hydrostatic_bulk_modulus_GPa": 79.4, "bulk_modulus_bounds_GPa": [79.4, 85.2], "shear_modulus_bounds_GPa": [44.1, 48.8], "universal_anisotropy_index": 0.61, "bulk_over_shear_modulus": 1.77, "young_moduli_along_x_y_z_GPa": [108, 131, 63.2], "linear_compressibilities_along_x_y_z_per_TPa": [4.12, 1.67, 6.81], "longitudinal_sound_speed_km_per_s": 5.68, "transverse_sound_speed_km_per_s": 3.22, "mean_sound_speed_km_per_s": 3.58, "debye_temperature_K": 432, "minimum_lattice_thermal_conductivity_W_per_m_K": 1.1}, "structure": {"cell": {"a": 6.146, "b": 6.823, "c": 7.523, "alpha": 82.3, "beta": 75.16, "gamma": 70.02}, "sites": [["Li", "2i", 0.2746, 0.9906, 0.0912], ["Sr", "2i", 0.2008, 0.6886, 0.4665], ["Sr", "2i", 0.206, 0.6357, 0.929], ["Sr", "2i", 0.299, 0.1197, 0.6986], ["Cr", "2i", 0.2878, 0.2875, 0.2505], ["O", "1a", 0, 0, 0], ["N", "2i", 0.0348, 0.5096, 0.2656], ["N", "2i", 0.214, 0.0696, 0.3562], ["N", "2i", 0.4217, 0.2444, 0.0208], ["N", "2i", 0.4859, 0.3191, 0.3647]], "relaxed_in": "r²SCAN", "starting_structure": "a measured one from the Crystallography Open Database"}, "ground_state": {"method": "r²SCAN", "program": "dft", "energy_above_hull_meV_per_atom": 0, "magnetic_order": "none"}, "run_times": {"this_property": ["r²SCAN relaxation in a fixed cell for the elastic constants, 13 runs (19 atoms, 75 k-points): from 13 s (3 steps) to 34 s (5 steps) on 16 vCPUs (AMD EPYC), summing to 5.2 min."]}}